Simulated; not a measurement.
{"formula": "Fr(O2)4", "space_group": "Immm", "property": "refractive index and optical absorption", "method": {"name": "r²SCAN by independent particles, moved to HSE06's gap, without excitons, local fields, phonons or spin–orbit coupling", "program": "dft", "known_error": "We have no test on magnets, and in our tests on 54 other crystals with direct gaps over 1.2 eV, it missed the refractive index measured below the gap by 3% on average."}, "notes": ["The onsets share the error of HSE06's gap. We have no test on such magnets, and in our tests on 44 magnetic insulators of 3d metals HSE06 missed the measured gap by 0.7 eV on average.", "The remaining notes are on the crystal's structure and ground state.", "Nearly all the compounds of Fr from which the hull is built are copies of like elements' compounds, so a missing competing phase is likelier than usual.", "Where the moments lie on non-metals, the gap in r²SCAN can be far narrower than a hybrid functional's.", "r²SCAN can choose the wrong magnetic order, or give one to a crystal that really has none."], "caution": "Some of these results are doubtful; see the notes after them.", "structure": {"cell": {"a": 6.439, "b": 6.63, "c": 7.05}, "sites": [["Fr", "2a", 0, 0, 0], ["O", "8l", 0, 0.3108, 0.4117], ["O", "8m", 0.2559, 0, 0.4134]], "relaxed_in": "r²SCAN", "starting_structure": "a guess, made by putting other elements into another crystal's structure, with its cell estimated from like compounds, by learned potentials and a fit to DFT's volumes"}, "values": {"refractive_index_at_long_wavelengths": 1.99, "electronic_permittivity": 3.96, "refractive_index_at_589_nm": 2.93, "refractive_index_at_589_nm_by_polarisation": {"along a": 2.71, "along b": 4.0, "along c": 1.8}, "birefringence_at_long_wavelengths": 0.676, "birefringence_at_589_nm": 2.197, "abbe_number": null, "onset_of_direct_absorption_at_1_per_μm_eV": 1.97, "onset_above_band_gap_eV": 0.94, "onset_of_direct_absorption_at_10_per_μm_eV": 2.02, "direct_absorption_at_589_nm_per_μm": 19, "efficiency_of_an_ideal_solar_cell_0.5_μm_thick_by_direct_absorption_percent": 10.1}, "ground_state": {"method": "r²SCAN", "program": "dft", "energy_above_hull_meV_per_atom": 0, "magnetic_order": "ferrimagnetic", "kind_of_order_is_decided_in_this_method": false}, "notes_on_the_results": {"notes": ["Every transition is moved up by 1.03 eV, which makes the least direct gap 1.74 eV, as in HSE06. The band gap in HSE06 is 1.04 eV, and without a phonon or the flip of a spin nothing is absorbed between the two.", "The transition across r²SCAN's least direct gap, at Γ, is forbidden or nearly so: its Kane energy 2|p|²/m is under 0.01 eV. No transition at that point up to 3.0 eV higher has a mean Kane energy of 1 eV.", "Some polarisation reaches 1 per μm at 1.97 eV, and at 2.31 eV all of them do, a spread of 0.34 eV. By axis, it is first reached at 2.00 eV along a, 1.97 eV along b and 2.31 eV along c.", "Up to 9 eV, the mean ε₂, smoothed by 0.1 eV, has 5 peaks, of which the lowest in energy and the most prominent are 13 at 2.4 eV, 1.8 at 3.5 eV, 2.6 at 7.6 eV and 4.0 at 8.0 eV.", "Light of 589 nm lies above the direct gap, so the index there is the real part of a complex one, which we haven't tested and which can change fast with the wavelength. The mean index doesn't rise from 656 nm to 486, where it is 2.72 and 0.31, so it has no Abbe number.", "Sunlight (AM1.5G) offers 46.3 mA/cm² above the band gap of 1.04 eV, of which a film 500 nm thick on a mirror, with no reflection at its front, absorbs 15.3 by direct transitions. With only the radiative loss of a perfect absorber with that gap, a film's efficiency would be 10.1%. That is as uncertain as the absorption near the edge.", "The shift exceeds the gap that it corrects, so the strength of the absorption near the edge is uncertain. Where that absorption is strong, the index is uncertain too, even at long wavelengths. In a magnet one shift for all transitions is crude, and those within an ion's own shell, which colour many such crystals, are missing. Local fields, which are strong in a molecule or a molecular ion, would lower the index most along its bonds, and can halve the birefringence.", "The remaining notes are on the crystal's structure and ground state.", "The crystal's relaxation began in space group C2 with 9 atoms in the primitive cell, and ended within 0.03 Å of the higher symmetry of space group Immm.", "Started from a learned potential's guess instead, DFT relaxes the crystal into another form, with space group Immm and 16.54 Å³ per atom, which is 4 meV per atom lower.", "The magnetic order is undecided, since the lowest states are too close to rank with confidence.", "The gap depends on the order: in r²SCAN and on the same k-points, another state, with opposed spins and no net moment, has a gap that is 0.12 eV narrower."]}, "run_times": {"this_property": ["HSE06 single point with band energies (9 atoms, 4×4×4 k-mesh, bands at 1 k-point, spin-polarised): 29 s on 16 vCPUs (Intel Xeon).", "r²SCAN single point with independent-particle optics, 2 runs (9 atoms, 294 k-points, spin-polarised): 56 s (1 k-point for the optics, 13 empty bands) and 6.6 min (32 empty bands, k·p interpolation between the k-points) on 16 vCPUs (Intel Xeon).", "Together these used 2.1 vCPU-hours."]}}